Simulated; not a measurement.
{"formula": "ZrCl2", "space_group": "R3m", "property": "relaxed structure and ground state", "method": {"name": "r²SCAN", "program": "ABINIT 10.8.3", "in_general": "The crystal is relaxed with density functional theory in ABINIT, a plane-wave PAW code, using r²SCAN, a meta-GGA functional, with spin. DFT starts from a learned potential's guess (PET-MAD or PET-OMat) where that lies near the starting structure, and from the starting structure too where the guess goes far. A few collinear magnetic orders are tried wherever a moment survives, and the relaxation keeps the starting symmetry unless such an order lowers it. All this is at 0 K, for perfectly ordered crystals, without zero-point energy, spin–orbit coupling, a Hubbard U or long-range dispersion forces. ABINIT's PAW files are the JTH set, which was made with PBE."}, "values": {"volume_Å3_per_atom": 22.77, "density_g_per_cm3": 3.94, "formation_energy_eV_per_atom": -1.958, "band_gap_eV": 1.05, "least_direct_gap_eV": 1.6, "magnetic_order": "none"}, "structure": {"cell": {"a": 3.406, "c": 20.396}, "sites": [["Zr", "3a", 0, 0, 0], ["Cl", "3a", 0, 0, 0.2495], ["Cl", "3a", 0, 0, 0.4172]], "relaxed_in": "r²SCAN", "starting_structure": "a measured one from the Crystallography Open Database", "before_relaxation": {"space_group": "R3m", "cell": {"a": 3.382, "c": 19.38}, "sites": [["Zr", "3a", 0, 0, 0], ["Cl", "3a", 0, 0, 0.246], ["Cl", "3a", 0, 0, 0.421]]}}, "measured": ["Measured at an unlisted temperature: a = 3.382 Å and c = 19.380 Å (Vestnik Moskovskogo Universiteta, Khimiya 14, 67, 1973; COD 1530902). The relaxed volume is 6.7% larger. In the measured cell, the relaxed fractional coordinates put every atom within 0.08 Å of its measured place."], "notes_on_the_results": {"notes": ["Relaxed ZrCl₂: space group R3m, 3 atoms in the primitive cell, 22.77 Å³ per atom, 3.94 g/cm³", "Neighbours: Zr has 6 Cl at 2.61 Å and 6 Zr at 3.41 Å [ZrCl₆ trigonal prism]. Cl1 has 3 Zr at 2.61 Å. Cl2 has 3 Zr at 2.61 Å.", "The strongest bonds, judged by their lengths, form layers, and the shortest contact between those is Cl–Cl at 3.91 Å.", "Formation energy: −1.958 eV per atom, from ω-Zr (space group P6/mmm, lower in r²SCAN than its usual form) and Cl₂ molecules.", "Magnetism: no moments. No lower state came from starting with parallel or opposed spins.", "Band gap (r²SCAN): 1.05 eV, indirect, from a point near k = (0.34, 0.34, 0) to a point near k = (0.12, 0.12, 0). The least direct gap is 1.60 eV, at the zone-boundary point k = (0, 0, 1.5). Here k is in the reciprocal axes of the conventional cell."]}, "run_times": {"this_calculation": ["ABINIT, r²SCAN single point, 3 runs (light settings): from 45 s (3 atoms, 64 k-points) to 1.8 min (6 atoms, 32 k-points, spin-polarised) on 16 vCPUs (AMD EPYC), summing to 3.8 min.", "The learned potential PET-OMat, finite-difference Hessian to precondition DFT's relaxation, 2 runs (3 atoms): 9 to 11 s each on 4 vCPUs (AMD EPYC).", "ABINIT, r²SCAN relaxation, 2 runs (3 atoms): 3.5 min (81 k-points, 4 steps) and 7.6 min (338 k-points, 5 steps) on 16 vCPUs (AMD EPYC).", "ABINIT, r²SCAN single point with band energies (3 atoms, 196 k-points, bands at 116 k-points): 68 s on 16 vCPUs (AMD EPYC).", "Together these used 4.3 vCPU-hours."]}}